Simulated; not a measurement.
{"material": "amorphous Si₀.₇Al₀.₃O₁.₈₅ on monolayer MoTe₂", "family": "amorphous insulators on monolayer channels", "design": {"channel": "MoTe2", "host": "Si", "guest": "Al", "share": 0.3, "nitrogen": 0}, "what": "one periodic stack of amorphous Si₀.₇Al₀.₃O₁.₈₅ and monolayer MoTe₂, with two interfaces", "formula": "Al16Mo12H8O104Si38Te24", "method": "A stack is periodic, with one perfect trigonal prismatic sheet of 12 formula units between the two faces of a film of the insulator. The film was melted and quenched alone by the learned potential PET-MAD, with every mass set to 25 u, and four hydrogens on each face, which extra anions balance (two H₂O in an oxide). Restraints kept it within 21 Å, the anions apart, and each hydrogen on an anion near its face. That potential, with D3's dispersion, laid the sheet on the film and set the stack's height. Then r²SCAN+rVV10 relaxed its atoms for up to about eight steps at Γ, and r²SCAN at one other k-point lined up the sheet and the film's middle by the potentials at their atoms. The insulator's edges are medians over 6 cells of the glass alone, which PET-MAD quenched and r²SCAN relaxed. They are from PBE0 with 1/ε∞ of exact exchange, in one snapshot of PET-MAD's zero-point and 300 K vibrations. The sheet is cut from the 2H crystal, as r²SCAN+rVV10 relaxes that. Its edges are the free sheet's in HSE06, each moved as spin–orbit coupling moves r²SCAN's. The code is our DFT code, but for the crystal, the spin–orbit shifts and the glass's ε∞, which are VASP's.", "check_against_measurements": {"summary": "This method failed its check, against 20 barriers for holes by photoemission on MoS₂ and WS₂ of one or more layers. A change of insulator was 1.31 eV off (root mean square), where 0.5 was allowed and predicting no change gives 1.28. The values were 1.0 eV off, and the worst, one each of TiO₂ and ZnO, 2.5 eV. Three changes of channel on silica were 0.95 eV off, against 0.57. Six conduction edges by internal photoemission were from 0.4 eV too low to 1.4 eV too high. These figures are from before hydrogen was tethered to the anions in the melt. The channel's gap, which the barrier for electrons subtracts, is unchecked, as are the density, the permittivity and the bonds.", "properties": {}}, "caveats": ["The barriers rest on the dipoles of the film's faces, which the potential and the assumed amount of hydrogen set, and the standard errors leave that out. The potential feels no long-range field, and nothing keeps a film unpolarised. So a stack's barriers are for the film's middle, between faces whose own can differ by 2 eV. An insulator that is grown on a sheet may meet it quite differently, and its screening of the sheet's gap isn't included.", "A stack has a gap if r²SCAN gives it over 0.3 eV at its one k-point. The others are averaged in, and the mean is unsound if they are the majority.", "By our own rule, a cell is partly crystallised if its cations' strongest Bragg peak is over half a perfect crystal's. Glassy ones have 0.15 to 0.4 of it, and some lie between.", "The hybrid's gaps of these glasses can miss those of real films by about 2 eV either way. Silica's is 9.9 eV against a measured 8.9 (Afanas'ev and Stesmans, 2000).", "The quick quench leaves defects in some films, such as molecules of water, or silicon with under four anions."], "against_photoemission": "This very pair wasn't compared. In the check's SiO₂ on multilayer MoTe₂, the insulator's conduction edge over the channel's valence edge is 0.28 eV below one group's measured value. This design may miss by another amount.", "this_stack": {"electron_barrier_ev": 2.625, "hole_barrier_ev": 4.938, "r2scan_gap_at_one_k_point_ev": 1.526}, "mean_of_all_stacks": {"electron_barrier_ev": 2.535, "hole_barrier_ev": 5.03, "percent_with_a_gap": 100.0}, "partly_crystallised": false, "strongest_bragg_peak_of_the_cations": 0.192, "closest_pair_across_without_hydrogen": {"atoms": "Te–O", "angstrom": 3.15}, "hydrogens_on_no_anion": 0, "oxygens_with_two_or_more_hydrogens": 0, "silicons_with_under_four_anions": 0, "quench_ps": 13.8, "structure_from_learned_potential": {"lattice_angstrom": [[12.271, 0.0, 0.0], [-6.135, 10.627, 0.0], [0.0, 0.0, 28.179]], "sites_fractional": [["Mo", 0.137, 0.657, 0.0608], ["Te", 0.8036, 0.3237, 0.9984], ["Te", 0.802, 0.3226, 0.1249], ["Mo", 0.3017, 0.9886, 0.0592], ["Te", 0.9693, 0.6559, 0.9976], ["Te", 0.9707, 0.6578, 0.1246], ["Mo", 0.1369, 0.157, 0.0602], ["Te", 0.8037, 0.8235, 0.9971], ["Te", 0.8045, 0.824, 0.1243], ["Mo", 0.3026, 0.4893, 0.0602], ["Te", 0.97, 0.1577, 0.9966], ["Te", 0.9709, 0.1561, 0.1245], ["Mo", 0.4694, 0.8239, 0.0601], ["Te", 0.1349, 0.4887, 0.9971], ["Te", 0.1374, 0.4905, 0.1246], ["Mo", 0.4693, 0.3244, 0.0603], ["Te", 0.1355, 0.9901, 0.9958], ["Te", 0.1379, 0.9905, 0.1238], ["Mo", 0.6368, 0.6573, 0.0611], ["Te", 0.303, 0.3233, 0.9963], ["Te", 0.3032, 0.3237, 0.1243], ["Mo", 0.8043, 0.9908, 0.0606], ["Te", 0.4704, 0.6564, 0.9969], ["Te", 0.4682, 0.6565, 0.1235], ["Mo", 0.6363, 0.1562, 0.0607], ["Te", 0.3022, 0.8218, 0.9961], ["Te", 0.3038, 0.8247, 0.124], ["Mo", 0.8024, 0.4903, 0.0616], ["Te", 0.4705, 0.1573, 0.9965], ["Te", 0.4666, 0.1548, 0.1223], ["Mo", 0.9707, 0.8241, 0.0606], ["Te", 0.6368, 0.491, 0.9976], ["Te", 0.635, 0.4899, 0.125], ["Mo", 0.9699, 0.3227, 0.0615], ["Te", 0.6378, 0.991, 0.9966], ["Te", 0.636, 0.9891, 0.1241], ["O", 0.5426, 0.1046, 0.7949], ["O", 0.3444, 0.0413, 0.867], ["Si", 0.7893, 0.0246, 0.3971], ["Al", 0.5046, 0.1128, 0.8594], ["Si", 0.5003, 0.5253, 0.3899], ["O", 0.6546, 0.9343, 0.3753], ["O", 0.1872, 0.1511, 0.5981], ["Si", 0.8424, 0.5422, 0.7798], ["Al", 0.6577, 0.1609, 0.3772], ["O", 0.7812, 0.4452, 0.8238], ["Si", 0.2526, 0.0647, 0.833], ["O", 0.3365, 0.8089, 0.5989], ["Si", 0.1321, 0.2249, 0.3298], ["Si", 0.5653, 0.3434, 0.4123], ["Al", 0.6698, 0.8934, 0.6606], ["Si", 0.2887, 0.1092, 0.5937], ["Si", 0.6466, 0.7899, 0.5624], ["O", 0.5981, 0.8918, 0.7746], ["O", 0.6058, 0.4517, 0.5475], ["O", 0.4028, 0.5382, 0.252], ["O", 0.8929, 0.5173, 0.421], ["O", 0.7243, 0.5486, 0.7564], ["Si", 0.7193, 0.1796, 0.6361], ["Al", 0.4124, 0.1946, 0.4932], ["O", 0.0641, 0.0481, 0.6791], ["Si", 0.8329, 0.2938, 0.5419], ["Al", 0.0547, 0.5634, 0.4229], ["O", 0.8276, 0.622, 0.5768], ["O", 0.241, 0.321, 0.2938], ["O", 0.0361, 0.4191, 0.4014], ["O", 0.1909, 0.867, 0.6692], ["Al", 0.631, 0.0207, 0.808], ["O", 0.8436, 0.3006, 0.6598], ["O", 0.0613, 0.0813, 0.3076], ["O", 0.0046, 0.8538, 0.7353], ["O", 0.6268, 0.6899, 0.7664], ["O", 0.9798, 0.809, 0.63], ["Si", 0.9329, 0.9586, 0.3248], ["O", 0.7243, 0.2242, 0.5812], ["Si", 0.8678, 0.5083, 0.4771], ["Si", 0.0579, 0.8161, 0.7801], ["O", 0.1756, 0.7999, 0.7613], ["O", 0.1909, 0.2229, 0.3808], ["O", 0.549, 0.2132, 0.226], ["O", 0.6199, 0.7481, 0.2246], ["O", 0.8388, 0.5701, 0.3356], ["Si", 0.3138, 0.275, 0.4152], ["O", 0.3497, 0.1398, 0.7853], ["O", 0.8389, 0.306, 0.8817], ["Al", 0.5365, 0.78, 0.3657], ["Si", 0.3803, 0.6789, 0.6848], ["O", 0.2485, 0.1918, 0.8459], ["O", 0.6108, 0.4897, 0.3999], ["O", 0.2372, 0.9692, 0.5762], ["O", 0.7895, 0.1088, 0.8202], ["O", 0.7942, 0.0167, 0.4528], ["O", 0.5409, 0.3535, 0.633], ["O", 0.343, 0.6084, 0.6296], ["O", 0.9588, 0.7044, 0.2594], ["O", 0.7401, 0.6767, 0.285], ["O", 0.2945, 0.7392, 0.6987], ["O", 0.6905, 0.8087, 0.6164], ["Al", 0.9308, 0.4668, 0.6864], ["Si", 0.5019, 0.2258, 0.6622], ["O", 0.173, 0.7044, 0.4011], ["Al", 0.0571, 0.9011, 0.678], ["O", 0.8167, 0.1759, 0.383], ["O", 0.7895, 0.4776, 0.9135], ["O", 0.2909, 0.2061, 0.465], ["O", 0.5533, 0.671, 0.3981], ["O", 0.1257, 0.9361, 0.8185], ["O", 0.6614, 0.3666, 0.2955], ["O", 0.9022, 0.4857, 0.7446], ["Si", 0.316, 0.813, 0.3895], ["Al", 0.1261, 0.1994, 0.6434], ["O", 0.3854, 0.981, 0.7272], ["O", 0.024, 0.5684, 0.4913], ["O", 0.7119, 0.0472, 0.6446], ["O", 0.4179, 0.1507, 0.3024], ["Al", 0.3559, 0.305, 0.8038], ["O", 0.5771, 0.0859, 0.327], ["O", 0.6043, 0.2625, 0.8775], ["O", 0.4973, 0.4793, 0.7173], ["O", 0.5067, 0.4406, 0.8063], ["O", 0.9826, 0.1893, 0.6664], ["Si", 0.3884, 0.4236, 0.2862], ["O", 0.4267, 0.2617, 0.3873], ["Si", 0.4485, 0.1131, 0.7542], ["O", 0.9648, 0.3976, 0.5686], ["Si", 0.9377, 0.668, 0.6148], ["O", 0.5537, 0.3095, 0.4666], ["O", 0.3911, 0.8713, 0.4391], ["O", 0.0703, 0.6821, 0.5868], ["O", 0.3304, 0.9319, 0.3553], ["Si", 0.4857, 0.0047, 0.4652], ["Si", 0.3459, 0.4289, 0.718], ["O", 0.0694, 0.4757, 0.668], ["O", 0.5677, 0.7507, 0.3033], ["Si", 0.7336, 0.0295, 0.5026], ["O", 0.8181, 0.9185, 0.2855], ["Si", 0.8733, 0.6949, 0.3049], ["O", 0.2768, 0.3496, 0.6697], ["O", 0.5721, 0.1066, 0.4262], ["Si", 0.4898, 0.3749, 0.5822], ["Al", 0.0776, 0.558, 0.5509], ["Si", 0.3566, 0.6979, 0.5797], ["O", 0.8339, 0.1757, 0.5163], ["O", 0.6762, 0.3243, 0.3818], ["O", 0.9705, 0.1169, 0.765], ["O", 0.3964, 0.946, 0.2651], ["O", 0.6757, 0.6906, 0.5345], ["Al", 0.0049, 0.3343, 0.6385], ["O", 0.8958, 0.0027, 0.3732], ["O", 0.8662, 0.3657, 0.3321], ["Si", 0.5898, 0.54, 0.7636], ["O", 0.4061, 0.0523, 0.4941], ["O", 0.7748, 0.9172, 0.7119], ["O", 0.9412, 0.8309, 0.3326], ["Si", 0.752, 0.3689, 0.8725], ["O", 0.3397, 0.5584, 0.7181], ["O", 0.3875, 0.7549, 0.3598], ["Si", 0.2631, 0.8444, 0.7147], ["O", 0.2351, 0.5966, 0.55], ["O", 0.0249, 0.2668, 0.3334], ["Si", 0.9471, 0.3167, 0.3638], ["O", 0.4058, 0.2256, 0.5579], ["O", 0.9481, 0.6827, 0.8015], ["O", 0.2764, 0.338, 0.7618], ["O", 0.504, 0.2346, 0.7203], ["O", 0.5222, 0.7879, 0.6831], ["Al", 0.9407, 0.0641, 0.7077], ["O", 0.405, 0.4383, 0.585], ["O", 0.732, 0.9264, 0.5376], ["O", 0.7952, 0.5837, 0.4894], ["Si", 0.5218, 0.2729, 0.2733], ["Si", 0.4804, 0.6894, 0.2519], ["Si", 0.6967, 0.8423, 0.764], ["Si", 0.8909, 0.0596, 0.8125], ["Al", 0.2862, 0.44, 0.6165], ["O", 0.3934, 0.7439, 0.2366], ["O", 0.494, 0.7407, 0.558], ["O", 0.376, 0.4288, 0.4205], ["O", 0.3611, 0.1275, 0.6445], ["Si", 0.7678, 0.4186, 0.3367], ["O", 0.4581, 0.3573, 0.2603], ["Si", 0.7235, 0.5904, 0.5371], ["O", 0.1295, 0.3322, 0.6062], ["O", 0.588, 0.9927, 0.4986], ["O", 0.9761, 0.0931, 0.8599], ["O", 0.8974, 0.5673, 0.6554], ["O", 0.591, 0.1673, 0.6554], ["O", 0.5596, 0.0024, 0.8672], ["Si", 0.4291, 0.0259, 0.3158], ["O", 0.4588, 0.4907, 0.3342], ["Si", 0.7013, 0.7811, 0.2739], ["Al", 0.2101, 0.8342, 0.6051], ["O", 0.8058, 0.9052, 0.8045], ["O", 0.8013, 0.372, 0.5031], ["H", 0.3983, 0.8213, 0.2501], ["H", 0.6325, 0.2588, 0.2129], ["H", 0.0486, 0.7517, 0.2632], ["H", 0.4342, 0.0048, 0.2391], ["H", 0.0664, 0.1346, 0.8555], ["H", 0.8339, 0.2423, 0.8596], ["H", 0.6026, 0.9975, 0.8951], ["H", 0.815, 0.5581, 0.8993]]}, "structure_after_r2scan": {"lattice_angstrom": [[12.271, 0.0, 0.0], [-6.135, 10.627, 0.0], [0.0, 0.0, 28.179]], "sites_fractional": [["Mo", 0.102, 0.6449, 0.0612], ["Te", 0.7653, 0.3121, 0.9986], ["Te", 0.7653, 0.3127, 0.1251], ["Mo", 0.2626, 0.9763, 0.0598], ["Te", 0.9341, 0.6466, 0.9987], ["Te", 0.9339, 0.6474, 0.1241], ["Mo", 0.1014, 0.1456, 0.0605], ["Te", 0.7668, 0.8132, 0.9968], ["Te", 0.7693, 0.8139, 0.1243], ["Mo", 0.2633, 0.4769, 0.0608], ["Te", 0.9331, 0.1472, 0.9975], ["Te", 0.934, 0.1455, 0.1244], ["Mo", 0.433, 0.8142, 0.061], ["Te", 0.098, 0.4779, 0.9966], ["Te", 0.1002, 0.4793, 0.1258], ["Mo", 0.4333, 0.3156, 0.0606], ["Te", 0.0996, 0.9802, 0.9954], ["Te", 0.1004, 0.9798, 0.1249], ["Mo", 0.6019, 0.6457, 0.0611], ["Te", 0.2663, 0.3131, 0.9964], ["Te", 0.2662, 0.3125, 0.1249], ["Mo", 0.7656, 0.9789, 0.061], ["Te", 0.433, 0.6454, 0.9979], ["Te", 0.4325, 0.645, 0.1236], ["Mo", 0.5993, 0.1443, 0.0616], ["Te", 0.2659, 0.8109, 0.9964], ["Te", 0.2663, 0.8132, 0.1248], ["Mo", 0.7636, 0.4787, 0.0614], ["Te", 0.4332, 0.1462, 0.9975], ["Te", 0.4283, 0.1439, 0.1229], ["Mo", 0.9355, 0.8165, 0.0605], ["Te", 0.6003, 0.4801, 0.9965], ["Te", 0.5987, 0.4794, 0.1258], ["Mo", 0.9337, 0.3141, 0.0617], ["Te", 0.6, 0.9798, 0.9973], ["Te", 0.5993, 0.9784, 0.1256], ["O", 0.5517, 0.1061, 0.7958], ["O", 0.3541, 0.0441, 0.867], ["Si", 0.7969, 0.0238, 0.3973], ["Al", 0.5146, 0.1166, 0.8609], ["Si", 0.5064, 0.5236, 0.3903], ["O", 0.6613, 0.9332, 0.3764], ["O", 0.1973, 0.1582, 0.5971], ["Si", 0.8535, 0.5487, 0.7782], ["Al", 0.6659, 0.1617, 0.3776], ["O", 0.7961, 0.4444, 0.8196], ["Si", 0.2633, 0.0692, 0.8336], ["O", 0.3423, 0.8124, 0.5998], ["Si", 0.1402, 0.2231, 0.3306], ["Si", 0.5742, 0.344, 0.4129], ["Al", 0.6752, 0.8928, 0.6597], ["Si", 0.298, 0.1149, 0.5947], ["Si", 0.6485, 0.7881, 0.5614], ["O", 0.6098, 0.898, 0.7749], ["O", 0.6229, 0.4558, 0.5509], ["O", 0.4094, 0.5358, 0.2529], ["O", 0.9016, 0.5189, 0.421], ["O", 0.7342, 0.5554, 0.7562], ["Si", 0.7234, 0.1788, 0.6349], ["Al", 0.4234, 0.1982, 0.4947], ["O", 0.0714, 0.0539, 0.6778], ["Si", 0.838, 0.2928, 0.5412], ["Al", 0.0627, 0.5641, 0.424], ["O", 0.8456, 0.6522, 0.5711], ["O", 0.2496, 0.3185, 0.2949], ["O", 0.0428, 0.4182, 0.4035], ["O", 0.1997, 0.8723, 0.6702], ["Al", 0.6414, 0.0248, 0.8095], ["O", 0.8469, 0.3006, 0.6586], ["O", 0.0676, 0.0806, 0.3078], ["O", 0.0168, 0.8636, 0.7369], ["O", 0.6378, 0.6971, 0.7661], ["O", 0.9866, 0.8101, 0.6335], ["Si", 0.939, 0.9572, 0.3245], ["O", 0.7283, 0.2239, 0.58], ["Si", 0.8733, 0.5087, 0.4768], ["Si", 0.0677, 0.8222, 0.7814], ["O", 0.1852, 0.8056, 0.7622], ["O", 0.1984, 0.2191, 0.3817], ["O", 0.5556, 0.2093, 0.2261], ["O", 0.6227, 0.7483, 0.2252], ["O", 0.8455, 0.5698, 0.3355], ["Si", 0.3215, 0.2727, 0.4161], ["O", 0.3582, 0.1412, 0.7849], ["O", 0.8493, 0.3164, 0.8827], ["Al", 0.544, 0.7788, 0.3661], ["Si", 0.3869, 0.6816, 0.6852], ["O", 0.2608, 0.1974, 0.8459], ["O", 0.6179, 0.4893, 0.4002], ["O", 0.2461, 0.9744, 0.5777], ["O", 0.8001, 0.1156, 0.8195], ["O", 0.8038, 0.0168, 0.4531], ["O", 0.5517, 0.3563, 0.6351], ["O", 0.3513, 0.6124, 0.6297], ["O", 0.9672, 0.7017, 0.2596], ["O", 0.7484, 0.6765, 0.2834], ["O", 0.3008, 0.7416, 0.6993], ["O", 0.6904, 0.8031, 0.6156], ["Al", 0.9318, 0.47, 0.6815], ["Si", 0.5095, 0.2267, 0.6634], ["O", 0.1814, 0.7046, 0.4022], ["Al", 0.0667, 0.9079, 0.6796], ["O", 0.8245, 0.1753, 0.3839], ["O", 0.7867, 0.4853, 0.9096], ["O", 0.3001, 0.2055, 0.4664], ["O", 0.5574, 0.6686, 0.3993], ["O", 0.1349, 0.9409, 0.8199], ["O", 0.6702, 0.3644, 0.2957], ["O", 0.9161, 0.5038, 0.7392], ["Si", 0.3243, 0.8146, 0.3903], ["Al", 0.1341, 0.2053, 0.642], ["O", 0.3959, 0.9842, 0.7271], ["O", 0.0281, 0.5695, 0.493], ["O", 0.7179, 0.0467, 0.6428], ["O", 0.4278, 0.1518, 0.3034], ["Al", 0.3675, 0.3102, 0.8043], ["O", 0.5855, 0.0852, 0.3279], ["O", 0.6133, 0.2692, 0.8747], ["O", 0.5075, 0.4865, 0.7167], ["O", 0.5162, 0.4481, 0.8058], ["O", 0.9893, 0.1949, 0.6628], ["Si", 0.3967, 0.4218, 0.2865], ["O", 0.4351, 0.2594, 0.3888], ["Si", 0.4592, 0.1151, 0.7554], ["O", 0.97, 0.396, 0.5684], ["Si", 0.9419, 0.6734, 0.6127], ["O", 0.5636, 0.3134, 0.4678], ["O", 0.3978, 0.874, 0.4402], ["O", 0.0769, 0.6876, 0.5871], ["O", 0.3391, 0.933, 0.3561], ["Si", 0.4947, 0.0072, 0.4658], ["Si", 0.3554, 0.4324, 0.718], ["O", 0.0717, 0.4845, 0.6614], ["O", 0.5747, 0.747, 0.3046], ["Si", 0.7424, 0.029, 0.5025], ["O", 0.8236, 0.9172, 0.2857], ["Si", 0.8809, 0.6942, 0.3041], ["O", 0.2859, 0.3539, 0.6694], ["O", 0.5801, 0.1092, 0.4267], ["Si", 0.5033, 0.3794, 0.5843], ["Al", 0.0821, 0.5601, 0.5526], ["Si", 0.3613, 0.7012, 0.5802], ["O", 0.842, 0.1752, 0.5167], ["O", 0.6848, 0.325, 0.3824], ["O", 0.9773, 0.1278, 0.7613], ["O", 0.4036, 0.9458, 0.266], ["O", 0.6707, 0.6862, 0.5317], ["Al", 0.0119, 0.34, 0.6345], ["O", 0.9027, 0.0015, 0.3732], ["O", 0.875, 0.3656, 0.3333], ["Si", 0.6, 0.547, 0.7633], ["O", 0.4185, 0.0565, 0.496], ["O", 0.7826, 0.921, 0.7102], ["O", 0.9474, 0.8296, 0.3324], ["Si", 0.7607, 0.3764, 0.8707], ["O", 0.3453, 0.5601, 0.7182], ["O", 0.3961, 0.7564, 0.3612], ["Si", 0.2718, 0.8487, 0.7155], ["O", 0.2395, 0.5999, 0.5508], ["O", 0.0348, 0.2676, 0.3353], ["Si", 0.9555, 0.3166, 0.3652], ["O", 0.418, 0.2304, 0.5596], ["O", 0.9573, 0.6877, 0.8016], ["O", 0.2875, 0.34, 0.7614], ["O", 0.5175, 0.237, 0.7212], ["O", 0.5285, 0.7907, 0.6835], ["Al", 0.9463, 0.0705, 0.7049], ["O", 0.4194, 0.4441, 0.5862], ["O", 0.7389, 0.9253, 0.5377], ["O", 0.7955, 0.5797, 0.4875], ["Si", 0.5309, 0.2718, 0.2728], ["Si", 0.4844, 0.6868, 0.2529], ["Si", 0.7087, 0.8497, 0.7635], ["Si", 0.9034, 0.0705, 0.81], ["Al", 0.2982, 0.4449, 0.6164], ["O", 0.3921, 0.7375, 0.2418], ["O", 0.4973, 0.7442, 0.557], ["O", 0.383, 0.4262, 0.4212], ["O", 0.366, 0.1336, 0.6466], ["Si", 0.7761, 0.4184, 0.3369], ["O", 0.4678, 0.3571, 0.2608], ["Si", 0.7303, 0.5957, 0.5353], ["O", 0.1418, 0.3402, 0.6049], ["O", 0.5974, 0.9936, 0.4982], ["O", 0.9929, 0.1066, 0.8561], ["O", 0.8852, 0.5555, 0.6465], ["O", 0.5923, 0.1623, 0.6534], ["O", 0.5701, 0.0071, 0.868], ["Si", 0.4378, 0.0265, 0.3163], ["O", 0.4656, 0.4883, 0.3349], ["Si", 0.7068, 0.7796, 0.2735], ["Al", 0.2166, 0.8382, 0.6065], ["O", 0.8212, 0.915, 0.8025], ["O", 0.8077, 0.3712, 0.5022], ["H", 0.4007, 0.8186, 0.2526], ["H", 0.6337, 0.2558, 0.2089], ["H", 0.0572, 0.7451, 0.2621], ["H", 0.4405, 0.002, 0.2391], ["H", 0.0832, 0.1477, 0.852], ["H", 0.8489, 0.2547, 0.8609], ["H", 0.6005, 0.9914, 0.8975], ["H", 0.8455, 0.5694, 0.8994]]}, "definitions": "The barrier for holes is the channel's valence edge less the insulator's, and that for electrons is the insulator's conduction edge less the channel's. By our own rule, the glass's valence edge passes over one filled level for every 20 anions, which in oxides usually puts it 0.2 to 0.7 eV under the highest, and with nitrogen can put it further. Its conduction edge passes over up to as many empty levels that are spread over fewer than ten atoms.", "run_times": ["r²SCAN and HSE06 on the channel in our DFT code, 2 runs (3 to 12 atoms): 17 to 235 s each on 16 vCPUs (AMD EPYC, Intel Xeon).", "melt, quench and vibrations of the glass with PET-MAD, 6 runs (114 atoms): 998 to 3,211 s each on 4 vCPUs (AMD EPYC, Intel Xeon).", "r²SCAN relaxation of the glass in our DFT code, 6 runs (114 atoms): 89 to 119 s each on 16 vCPUs (AMD EPYC).", "levels of the glass in our DFT code, once with HSE06 and twice with dielectric-dependent PBE0, 6 runs (114 atoms): 182 to 553 s each on 16 vCPUs (AMD EPYC).", "melt and quench of the film with PET-MAD, 16 runs (166 atoms): 1,006 to 2,527 s each on 4 vCPUs (AMD EPYC, Intel Xeon).", "relaxation of the sheet on the film with PET-MAD and D3, 16 runs (202 atoms): 273 to 831 s each on 4 vCPUs (AMD EPYC, Intel Xeon).", "r²SCAN+rVV10 relaxation of the stack in our DFT code, 16 runs (202 atoms): 99 to 163 s each on 16 vCPUs (AMD EPYC, Intel Xeon)."]}